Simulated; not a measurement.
{"formula": "NH4Eu(SO4)2", "space_group": "P2_1/c", "property": "Mössbauer parameters", "of": {"nucleus": "151Eu"}, "method": {"name": "r²SCAN+rVV10", "program": "dft", "known_error": "In our tests its isomer shifts missed 26 measured ones by 1.3 mm/s on average, of a range of 14."}, "notes": ["The parameters are for atoms at rest. Velocities are for the γ ray of 21.54 keV. The coupling is eQVzz, for the ground level's tabulated quadrupole moment Q of +903 mb (Stone, IAEA, INDC(NDS)-0833, 2021).", "The isomer shift is against EuF₃, from the density at the nucleus by a straight line that is fitted to the measured shifts of 26 sites. It spreads the shifts of Eu(II) about half as widely again as they are measured. For Eu(III) it has held only in oxides and a fluoride. Beside Cl and Br, r²SCAN left that ion partly divalent, and its shift 4 mm/s too low. We haven't compared this nucleus's calculated couplings with measured ones.", "Spin–orbit coupling is left out, which can move the gradients at and beside Eu. In our tests it moved some heavy elements' by next to nothing, and Bi's in Bi₂Se₃ by over half.", "The gradients are those of the magnetic state, whose order, uneven filling of the orbitals or slight distortion can give a site a gradient or an asymmetry that the structure's symmetry forbids.", "The remaining notes are on the crystal's structure and ground state.", "r²SCAN puts Eu's filled 4f levels too high, which narrows the gap of a compound of divalent Eu or closes it, and its volume can be 5% too small. It also binds trivalent Eu too weakly, by about 0.6 eV for each Eu atom beyond its usual error, in our test against measurement.", "Beside the open 4f shell of trivalent Ce, Eu or Yb, the gap in r²SCAN+rVV10 usually opens at the 4f levels, and was 4 to 8 times too narrow in our tests on five oxides.", "r²SCAN+rVV10 can choose the wrong magnetic order, or give one to a crystal that really has none."], "caution": "The crystal's structure or ground state is in some doubt; see the notes after the results.", "structure": {"cell": {"a": 8.694, "b": 7.09, "c": 10.661, "beta": 91.76}, "sites": [["N", "4e", 0.0695, 0.1483, 0.3408], ["H", "4e", 0.0174, 0.6018, 0.1047], ["H", "4e", 0.0322, 0.138, 0.2487], ["H", "4e", 0.0927, 0.2133, 0.8631], ["H", "4e", 0.1653, 0.0667, 0.3549], ["Eu", "4e", 0.4458, 0.6719, 0.6519], ["S", "4e", 0.2317, 0.6655, 0.4165], ["S", "4e", 0.3212, 0.1681, 0.6117], ["O", "4e", 0.1031, 0.5467, 0.3777], ["O", "4e", 0.1556, 0.1537, 0.6067], ["O", "4e", 0.2078, 0.7383, 0.0382], ["O", "4e", 0.2658, 0.6918, 0.8195], ["O", "4e", 0.3716, 0.1619, 0.188], ["O", "4e", 0.3728, 0.549, 0.4449], ["O", "4e", 0.3857, 0.1697, 0.4857], ["O", "4e", 0.3968, 0.01, 0.6854]], "relaxed_in": "r²SCAN+rVV10", "starting_structure": "a measured one from the Crystallography Open Database"}, "values": {"sites": {"Eu": {"isomer_shift_mm_per_s": -0.1, "quadrupole_coupling_mm_per_s": null}}}, "ground_state": {"method": "r²SCAN+rVV10", "program": "dft", "energy_above_hull_meV_per_atom": 0, "magnetic_order": "ferromagnetic", "kind_of_order_is_decided_in_this_method": false}, "notes_on_the_results": {"notes": ["At Eu the calculation gives a quadrupole coupling eQVzz of +13.16 mm/s, from Vzz = +10.5 towards a neighbouring O and η = 0.55, with Vzz in 10²¹ V/m².", "No quadrupole coupling is given as a value, since the f shell isn't half full, and this calculation can't be relied on for which of its orbitals are filled.", "No hyperfine field is given, since in our tests at Eu and Gd its contact part was 3 to 8 times the whole measured field.", "The remaining notes are on the crystal's structure and ground state.", "Its Eu has a moment of about 6 μB, which marks it as trivalent, or nearly so. The real trivalent ion has no moment in its ground state, since its orbital moment, which is left out here, cancels its spin. r²SCAN+rVV10 also puts its one empty majority-spin 4f level at or just above the Fermi level, which closes any real gap or makes it far too narrow.", "The magnetic order is undecided, since the lowest states are too close to rank with confidence."]}, "run_times": {"this_property": ["r²SCAN+rVV10 single point with electric field gradients (64 atoms, 72 k-points, spin-polarised): 3.7 min on 16 vCPUs (AMD EPYC)."]}}